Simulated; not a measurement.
{"formula": "Cu3Ga3SiSe8", "space_group": "P-4", "property": "piezoelectric response", "method": {"name": "r²SCAN, from the Berry phases and stresses of strained cells, the Born charges and the vibrations at Γ, at 0 K", "program": "dft", "known_error": "In our tests of r²SCAN on three crystals like wurtzite, d₃₃ was 2 to 20% from the measured one, and a soft crystal's coefficients, or those whose electrons' and atoms' parts largely cancel, can be much further off."}, "notes": ["The coefficients are the independent ones of one domain, in Voigt's notation, with x along a and y in the plane of a and b. e is for a held strain, and d for a free crystal. Both change sign in the inverted crystal.", "The remaining notes are on the crystal's structure and ground state.", "r²SCAN puts Cu's and Ag's filled d levels too high, so such a compound's gap is typically 0.6 to 1.1 eV too narrow, and can close."], "caution": "Some of these results are doubtful; see the notes after them.", "values": {"largest_longitudinal_e_C_per_m2": 0.03, "largest_longitudinal_d_pC_per_N": 0.4, "largest_shear_d_pC_per_N": 1.6, "size_of_hydrostatic_d_pC_per_N": 0.0, "largest_longitudinal_g_mV_m_per_N": 4.0, "largest_thickness_coupling_k2_percent": 0.0, "largest_shear_thickness_coupling_k2_percent": 0.0, "largest_clamped_film_e31f_C_per_m2": 0.05, "largest_harvesting_figure_GPa": 0.02, "e_C_per_m2": {"e14": -0.01, "e15": 0.0, "e31": 0.02, "e36": -0.04}, "d_pC_per_N": {"d14": -0.2, "d15": 0.1, "d31": 0.5, "d36": -1.1}, "elastic_constants_GPa": {"C11": 84.2, "C12": 39.7, "C13": 48.0, "C33": 83.6, "C44": 43.0, "C66": 37.6, "C16": 0.2}}, "structure": {"cell": {"a": 5.612, "c": 10.688}, "sites": [["Cu", "1a", 0, 0, 0], ["Cu", "2g", 0, 0.5, 0.2611], ["Ga", "1c", 0.5, 0.5, 0], ["Ga", "2g", 0, 0.5, 0.7418], ["Si", "1b", 0, 0, 0.5], ["Se", "4h", 0.2479, 0.2488, 0.3895], ["Se", "4h", 0.247, 0.7483, 0.1297]], "relaxed_in": "r²SCAN", "starting_structure": "a calculated one from the Materials Project"}, "ground_state": {"method": "r²SCAN", "program": "dft", "energy_above_hull_meV_per_atom": 6, "magnetic_order": "none"}, "notes_on_the_results": {"notes": ["The longitudinal e is largest in size along (x, y, z) = (0.42, 0.70, 0.58), at −0.03 C/m². Of that, +0.60 comes from the electrons with the atoms held, and −0.63 from the atoms' shifts.", "A plate's most nearly longitudinal thickness vibration has a coupling k² of under 0.1%, however the plate is cut. A shear thickness vibration's k² is under 0.1% in any cut.", "In a film that its substrate holds in the plane, the transverse coefficient e₃₁,f, which is the charge on its faces for a stretch in the plane, is up to 0.05 C/m² in size, with the film's normal along c. The harvesting figure e₃₁,f²/ε is under 0.1 GPa.", "In size, the largest longitudinal d is 0.4 pC/N, along (x, y, z) = (0.35, 0.74, 0.58). The largest voltage coefficient g of a plate with electrodes on its faces, which is d over the free crystal's permittivity, both along its normal, is 4.0 mV m/N, along (x, y, z) = (0.35, 0.75, 0.57). The largest shear coefficient of any cut is 1.6 pC/N in size, with the field along c, and the shear in the plane normal to the field. The crystal isn't polar, so an equal pressure on all sides gives no polarisation.", "No total e here reaches 0.1 C/m², and two programs' values can differ by 0.02 C/m², so e and the figures that follow from it are rough."]}, "run_times": {"this_property": ["r²SCAN DFPT Γ-point phonons, permittivity and Born charges with their ground state (15 atoms, 64 k-points, 216-point k-mesh for the density and further k-points of its own for the field's response): 3.0 min on 16 vCPUs (Intel Xeon).", "r²SCAN single point with Berry-phase polarisation, 3 runs (15 atoms, 108 k-points): 41 to 69 s each on 4 vCPUs (Intel Xeon), summing to 3.0 min.", "r²SCAN single point with Berry-phase polarisation, 2 runs (15 atoms, 108 k-points): 25 to 27 s each on 16 vCPUs (Intel Xeon).", "Together these used 74 vCPU-minutes."]}}